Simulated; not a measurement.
{"material": "amorphous In₅₆Zn₂₈Al₁₆ oxide", "nominal_atomic_percent": {"Al": 6.78, "In": 23.73, "O": 57.63, "Zn": 11.86}, "how_its_cells_were_made": "The learned potential PET-MAD-S 1.6 cooled 6 melts of about 98 atoms (starting temperature 3200 to 3500 K) at 71 to 220 K/ps, with its pressure corrected to DFT's, to 45% of their starting temperature, and then to 300 K in a few ps. VASP, in r²SCAN+rVV10 without spin, then relaxed each glass's atoms and volume at 0 K. Springs kept the hot anions from pairing. So fast a quench leaves more disorder than a real glass has, and the composition may really crystallise or unmix.", "cell": "Number 3 of 6. One cell's values scatter about the glass's.", "atoms_in_the_cell": {"Al": 7, "In": 23, "O": 56, "Zn": 11}, "structure": {"method": "A learned potential's quench, last relaxed in r²SCAN+rVV10 by our DFT code.", "cubic_cell_side_angstrom": 10.675, "positions_angstrom": {"Al": [[0.97, 5.37, 8.55], [7.31, 10.58, 0.99], [1.93, 9.53, 8.03], [9.05, 2.97, 6.72], [3.91, 8.79, 10.22], [6.28, 3.9, 6.8], [5.85, 7.8, 1.86]], "In": [[9.51, 0.36, 9.19], [2.36, 0.2, 5.14], [5.19, 10.39, 3.31], [1.34, 0.75, 0.29], [7.95, 5.07, 2.18], [4.02, 6.5, 7.7], [7.09, 2.51, 9.46], [0.69, 7.85, 0.07], [3.69, 5.35, 1.94], [9.4, 2.07, 2.2], [2.58, 2.47, 2.68], [6.25, 5.81, 9.99], [1.52, 7.4, 5.78], [9.62, 5.61, 5.62], [3.36, 3.69, 9.63], [5.97, 2.69, 3.74], [0.45, 5.85, 2.42], [7.61, 7.91, 4.68], [4.52, 1.03, 8.18], [9.91, 3.87, 10.2], [2.61, 8.93, 2.58], [10.1, 9.37, 2.86], [7.22, 0.52, 6.34]], "O": [[3.83, 9.37, 4.53], [8.54, 1.82, 5.52], [10.45, 3.74, 5.97], [3.24, 5.69, 5.81], [5.4, 4.06, 5.31], [2.26, 8.62, 9.58], [6.97, 6.55, 1.17], [3.03, 10.66, 7.14], [10.16, 1.82, 0.2], [4.98, 6.57, 2.97], [0.98, 9.69, 1.32], [9.03, 2.41, 8.41], [1.21, 9.27, 4.16], [2.65, 2.3, 0.46], [0.83, 3.61, 8.84], [8.15, 5.97, 4.03], [0.08, 5.91, 10.0], [6.53, 8.79, 3.15], [4.51, 5.04, 0.1], [4.14, 10.5, 9.93], [5.05, 2.36, 9.83], [5.68, 5.13, 7.96], [5.76, 0.95, 4.86], [5.84, 7.36, 5.98], [8.95, 9.52, 4.59], [2.65, 2.29, 4.8], [4.3, 8.54, 1.28], [5.83, 10.05, 7.5], [6.81, 8.97, 0.48], [3.23, 2.75, 7.68], [7.57, 0.59, 10.05], [2.03, 7.06, 1.66], [9.81, 7.54, 1.69], [7.97, 4.42, 6.74], [8.79, 0.06, 1.92], [3.3, 0.39, 2.44], [0.64, 1.03, 6.15], [0.54, 1.68, 3.06], [7.6, 7.22, 9.07], [7.77, 4.24, 10.37], [4.93, 7.67, 9.29], [0.37, 6.23, 7.18], [4.5, 3.37, 2.52], [8.65, 7.31, 6.43], [3.01, 8.17, 7.04], [9.77, 8.88, 9.74], [9.85, 4.33, 1.66], [6.05, 0.83, 1.78], [1.97, 4.46, 2.6], [7.7, 3.11, 2.77], [2.67, 5.51, 8.84], [0.57, 8.97, 7.02], [0.34, 6.52, 4.35], [1.02, 0.34, 8.92], [6.28, 2.25, 7.44], [8.69, 10.15, 7.47]], "Zn": [[4.47, 1.2, 0.68], [1.35, 2.01, 7.74], [10.05, 10.25, 6.0], [0.48, 2.46, 4.8], [6.52, 8.97, 9.04], [3.33, 3.73, 5.91], [4.91, 6.03, 4.79], [7.15, 6.51, 7.3], [4.64, 9.02, 6.29], [8.45, 7.83, 0.19], [9.59, 8.18, 7.89]]}}, "density": {"method": "The volume that VASP's r²SCAN+rVV10 gave after the learned potential's quench.", "known_error": "It was 4% from the measured density (root mean square) in 45 oxide glasses and dense films.", "g_per_cm3": 6.07}, "thermal_conductivity": {"method": "Calculated by the harmonic theory of Allen and Feldman, in r²SCAN+rVV10 without spin, by our plane-wave PAW DFT code. That relaxed the cell's atoms again at its volume, to 0.003 eV/Å, and found its force constants by perturbation theory, at 500 eV and Γ. They were interpolated to 4×4×4 wavevectors, with the long-ranged forces of the Born charges. A mode's diffusivity sums its couplings to the others by the heat flux, and we gave that sum's delta function a Gaussian's standard deviation of 1.1 meV, which is four spacings of the lower half of the modes. The modes have Bose–Einstein statistics, and the structure is frozen at every temperature. Anharmonicity, the long free paths of sound waves, any electrons' heat and a film's interfaces are left out.", "known_error": "It usually reads low, and it failed its check on films. For about 55 bulk oxide glasses at room temperature, it gave a median 0.8 of the measured value, and 0.65 to 1.1 for eight in ten. About a quarter of those were measured as diffusivities, which we multiplied by our own heat capacities. For 19 oxide and nitride films the median was 0.8 too, but that range was 0.5 to 1.6, and it predicted the changes between one laboratory's films no better than assuming none. In–Zn and In–Ga–Zn oxides read 0.45 to 0.75, and no oxide of Hf or Zr could be checked. Other temperatures are nearly unchecked, and the cold values can be much lower still, as Si₃N₄'s was at 100 K.", "at_300_k_w_per_m_k": 0.771, "along_x_y_and_z_at_300_k_w_per_m_k": [0.799, 0.758, 0.755], "by_temperature_w_per_m_k": {"100 K": 0.44, "150 K": 0.574, "200 K": 0.665, "250 K": 0.728, "300 K": 0.771, "400 K": 0.823, "500 K": 0.85, "600 K": 0.867}}, "dielectric_response": {"method": "Perturbation theory in r²SCAN+rVV10 by our DFT code, on a shifted 2×2×2 mesh, with the ions' part from the harmonic modes at Γ. One soft mode can dominate that part in a cell.", "known_error": "These weren't themselves checked against measurements. In 356 oxide cells both constants were a median 2% above those of a method in VASP, whose static constant erred by about 25% against measured oxides. That one was 1.6 to 1.8 times too high for five of nine films with much La or Zr, and only 0.4 to 0.6 of the four highest measured constants, those of Nb₂O₅, SrTa₂O₆, LaLuO₃ and a bismuth borate.", "electronic_dielectric_constant": 4.16, "static_dielectric_constant": 17.5, "mean_born_charges_e": {"Al": 2.77, "In": 3.21, "O": -2.09, "Zn": 2.17}}, "notes_on_the_results": {"remarks": ["1 of the 6 melts showed Bragg peaks at first, and ended amorphous only when cooled again, faster."]}, "run_times": ["r²SCAN+rVV10 relaxation, perturbation theory with a field and Allen–Feldman sums in our DFT code (97 atoms): 505 s on 16 vCPUs (AMD EPYC)."]}